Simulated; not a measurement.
{"formula": "AgRuCl6", "space_group": "R-3", "property": "effective masses", "method": {"name": "r²SCAN without spin–orbit coupling or phonons, as the bare bands' conductivity masses, averaged over each edge's carriers at 300 K", "program": "The DFT code and BoltzTraP2 26.3.1", "known_error": "We have no test on magnets or on bands as narrow as its holes', whose masses depend strongly on the functional, and whose real carriers often hop as small polarons."}, "notes": ["A carrier's mass is the harmonic mean over directions.", "The distance to the next band is the least at one k-point, among the states within 0.1 eV of the edge.", "The masses are averaged over magnetic domains.", "The moments are held in their order, which a real crystal may have lost at 300 K. Another order, even of nearly the same energy, can halve or double a heavy mass.", "The remaining notes are on the crystal's structure and ground state.", "r²SCAN can choose the wrong magnetic order, or give one to a crystal that really has none."], "caution": "Some of these results are doubtful; see the notes after them.", "structure": {"cell": {"a": 6.156, "c": 17.001}, "sites": [["Ag", "3a", 0, 0, 0], ["Ru", "3b", 0, 0, 0.5], ["Cl", "18f", 0.0167, 0.316, 0.4219]], "relaxed_in": "r²SCAN", "starting_structure": "a calculated one, made by putting other elements into a structure from the Materials Project or the Crystallography Open Database and relaxing it with the learned potential PET-OMat"}, "values": {"electron_mass_mₑ": 1.9, "electron_masses_by_direction_mₑ": {"in the ab plane": 1.9, "along c": 1.9}, "electron_density_of_states_mass_mₑ": 1.8, "effective_density_of_conduction_states_at_300_K_per_cm3": 6.1e+19, "distance_to_the_next_conduction_band_of_its_spin_eV": 0.11, "hole_mass_mₑ": 4.7, "hole_masses_by_direction_mₑ": {"in the ab plane": 4.0, "along c": 7.0}, "hole_density_of_states_mass_mₑ": 9.3, "effective_density_of_valence_states_at_300_K_per_cm3": 7.2e+20, "distance_to_the_next_valence_band_of_its_spin_eV": 0.0}, "ground_state": {"method": "r²SCAN", "program": "dft", "energy_above_hull_meV_per_atom": 0, "magnetic_order": "antiferromagnetic"}, "notes_on_the_results": {"notes": ["HSE06 puts a band edge in another valley, so the masses may differ from these.", "The gap of these bands, 0.40 eV, is well under HSE06's, 1.03, so their edges may be other states than the real ones, or have other shapes.", "The magnetic cell is twice as large as the crystal's primitive cell. That folds the bands, so the next band can be the same one, brought from another wavevector.", "The remaining notes are on the crystal's structure and ground state.", "The crystal's relaxation began in space group P-1 with 8 atoms in the primitive cell, and ended within 0.03 Å of the higher symmetry of space group R-3.", "Without a U, the gap in r²SCAN of a compound with moments on an open d shell can be several times too narrow.", "The ground state leaves out spin–orbit coupling, which is strong on Ru, and can change or remove the moments, and with them the order and any gap."]}, "run_times": {"this_property": ["r²SCAN single point with band energies, 6 runs (16 atoms, 108 k-points, spin-polarised): from 15 s (bands at 1 k-point) to 2.1 min (bands at 320 k-points) on 16 vCPUs, summing to 7.5 min.", "BoltzTraP2, band interpolation and Boltzmann transport (16 atoms, 16 bands, 537 irreducible k-points): 9 s on 4 vCPUs (AMD EPYC).", "Together these used 2.0 vCPU-hours."]}}